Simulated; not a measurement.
{"formula": "C9H12O5", "space_group": "P2_1", "property": "relaxed structure and formation energy", "method": {"name": "r²SCAN+rVV10", "program": "dft", "known_error": "On molecular and organic crystals with hydrogen in our tests, none with a Hubbard U, it put 14 formation energies 0.1 eV per atom below their measured enthalpies, and made volumes 5% too small, on average. Its competing phases and elements may have used any of our builds. Put on one zero, their energies agreed within 0.13 meV per atom in nine of ten, but about one magnetic run in fifty ended in another state."}, "notes": ["The hull is built from a list of measured and predicted phases of these elements, in the same method. Most of those were relaxed by a learned potential and then loosely by DFT, which in a few left the potential's cell as it was.", "The formation energy leaves out zero-point energy, which matters with so much hydrogen.", "The cohesive energy is relative to free atoms, and not to free molecules.", "An organic compound can lie far above the hull and still keep, since its bonds change only over high barriers.", "The groups are judged by their atoms' distances, and leave out bonds to metals.", "A label such as C1 counts that element's sites, in the structure's order.", "The formation energy is relative to graphite, H₂ molecules and O₂ molecules.", "Our list of phases has no other structure of this formula, so none was compared.", "In a crystal of molecules, the gap in r²SCAN+rVV10 was typically 35 to 45% narrower than by G₀W₀ in our tests."], "structure": {"cell": {"a": 9.828, "b": 4.425, "c": 10.643, "beta": 108.88}, "sites": [["C", "2a", 0.0169, 0, 0.1557], ["C", "2a", 0.1227, 0.1022, 0.2857], ["C", "2a", 0.1685, 0.8475, 0.4916], ["C", "2a", 0.1991, 0.9893, 0.6272], ["C", "2a", 0.2201, 0.6263, 0.978], ["C", "2a", 0.2698, 0.9492, 0.3174], ["C", "2a", 0.3106, 0.8725, 0.4633], ["C", "2a", 0.327, 0.1886, 0.6411], ["C", "2a", 0.3499, 0.8091, 0.985], ["H", "2a", 0.0102, 0.261, 0.8409], ["H", "2a", 0.06, 0.0395, 0.0747], ["H", "2a", 0.1101, 0.1214, 0.6384], ["H", "2a", 0.1324, 0.3485, 0.2831], ["H", "2a", 0.1286, 0.6153, 0.4864], ["H", "2a", 0.2284, 0.8184, 0.7052], ["H", "2a", 0.2624, 0.7405, 0.2606], ["H", "2a", 0.32, 1.0337, 0.9435], ["H", "2a", 0.3495, 0.0923, 0.2953], ["H", "2a", 0.38, 0.6758, 0.4923], ["H", "2a", 0.4058, 0.695, 0.9247], ["H", "2a", 0.4209, 0.8229, 0.0872], ["O", "2a", 0.0684, 0.0299, 0.3927], ["O", "2a", 0.1112, 0.68, 0.8658], ["O", "2a", 0.2116, 0.4446, 0.0607], ["O", "2a", 0.3773, 0.3841, 0.7222], ["O", "2a", 0.385, 0.125, 0.5451]], "relaxed_in": "r²SCAN+rVV10", "before_relaxation": {"source": "a measured one from the Crystallography Open Database", "space_group": "P2_1", "cell": {"a": 10.015, "b": 4.647, "c": 10.904, "beta": 109.75}, "sites": [["C", "2a", 0.0167, 0, 0.1629], ["C", "2a", 0.1203, 0.101, 0.2894], ["C", "2a", 0.1713, 0.86, 0.4901], ["C", "2a", 0.2033, 0.9938, 0.6221], ["C", "2a", 0.2165, 0.6119, 0.9739], ["C", "2a", 0.2656, 0.9586, 0.32], ["C", "2a", 0.3092, 0.8857, 0.4619], ["C", "2a", 0.328, 0.1825, 0.6363], ["C", "2a", 0.3452, 0.784, 0.9873], ["H", "2a", 0.0025, 0.2965, 0.8323], ["H", "2a", 0.055, 0.0293, 0.0932], ["H", "2a", 0.1233, 0.1056, 0.6265], ["H", "2a", 0.1309, 0.3103, 0.2865], ["H", "2a", 0.1407, 0.6594, 0.4887], ["H", "2a", 0.2263, 0.8478, 0.6896], ["H", "2a", 0.2589, 0.7864, 0.2679], ["H", "2a", 0.3192, 0.9821, 0.9682], ["H", "2a", 0.3329, 0.0899, 0.3034], ["H", "2a", 0.3648, 0.7077, 0.4825], ["H", "2a", 0.3893, 0.7135, 0.9275], ["H", "2a", 0.4104, 0.768, 0.0748], ["O", "2a", 0.0711, 0.0283, 0.3942], ["O", "2a", 0.1124, 0.665, 0.8617], ["O", "2a", 0.2036, 0.4474, 0.0523], ["O", "2a", 0.3786, 0.3671, 0.7155], ["O", "2a", 0.3833, 0.1245, 0.5424]]}}, "values": {"formation_energy_eV_per_atom": -0.447, "energy_above_hull_meV_per_atom": 193, "cohesive_energy_eV_per_atom": 4.74, "band_gap_eV": 4.99, "gap_is_direct": false, "least_direct_gap_eV": 5.27, "density_g_per_cm3": 1.52, "volume_Å3_per_atom": 8.42, "magnetic_order": "none", "covalent_groups_of_non_metals_per_formula_unit": {"C9H12O5": 1}, "dimensions_of_bonding": 0, "is_polar": true, "nearest_neighbours_Å": {"C–H": 1.09, "C–O": 1.21}, "neighbours": {"C1": "2 H at 1.09 Å (110° apart), 1 O at 1.44 Å and 1 C at 1.51 Å (O–C–C 107°)", "C2, C3 and C7": "1 H at 1.09 to 1.10 Å, 1 O at 1.43 to 1.46 Å and 2 C at 1.51 to 1.53 Å", "C4 and C6": "2 H at 1.09 Å (107 to 108° apart) and 2 C at 1.50 to 1.53 Å (C–C–C 104°)", "C5 and C8": "2 O at 1.21 to 1.35 Å (121 to 123° apart) and 1 C at 1.49 to 1.50 Å", "C9": "3 H at 1.09 Å and 1 C at 1.49 Å", "H1, H2, H3, H4, H5, H6, H7, H8, H9, H10, H11 and H12": "1 C at 1.09 to 1.10 Å", "O1, O2 and O5": "2 C at 1.34 to 1.46 Å (111 to 116° apart)", "O3 and O4": "1 C at 1.21 Å"}, "lowest_mixture_of_other_formulas": [{"formula": "H2O", "space_group": "R-3", "share_of_atoms": 0.577, "formation_energy_eV_per_atom": -1.067, "structure_is_from": "the Materials Project"}, {"formula": "C", "share_of_atoms": 0.327}, {"formula": "CH4", "space_group": "I-43m", "share_of_atoms": 0.096, "formation_energy_eV_per_atom": -0.258, "structure_is_from": "the Materials Project"}], "energy_above_that_mixture_meV_per_atom": 193}, "measured": ["Measured at an unlisted temperature: a = 10.015 Å, b = 4.647 Å, c = 10.904 Å and β = 109.75° (Acta Crystallographica E, 2013; COD 2237843). The relaxed volume is 8.3% smaller. In the measured cell, the relaxed fractional coordinates put every atom but H within 0.12 Å of its measured place, and every H within 0.36 Å. A measured place of H is often rough, above all where it was found with X-rays, which hardly see H and put it too near the atom that it is bonded to."], "notes_on_the_results": {"notes": ["DFT reaches this structure both by itself and after a learned potential has taken the relaxation's first steps. No distortion of lower symmetry was looked for, except any that an order of spins or orbitals brings, so the crystal may be unstable against one.", "Its volume ends 8% smaller than in the measured structure from which it began. The calculation leaves out thermal and zero-point expansion.", "The strongest bonds, judged by their lengths, form separate C₉H₁₂O₅ groups, and the shortest contact between those is H–H at 2.21 Å. Between atoms other than H it is C–O at 3.13 Å.", "No moments survive from a start with parallel spins.", "The band gap is indirect, from the zone-boundary point k = (0, 0.5, 0) to the zone-boundary point k = (0.5, 0, −0.5). The least direct gap lies at the zone-boundary point k = (0.5, 0, −0.5). Here k is in the reciprocal axes of the conventional cell."]}, "run_times": {"relaxation_and_ground_state": ["The learned potential PET-MAD, first guess at the structure, which DFT may not use (52 atoms): 21 s on 4 vCPUs (Intel Xeon).", "r²SCAN+rVV10 single point, 2 runs (52 atoms, 24 k-points, spin-polarised): 15 to 22 s each on 16 vCPUs (Intel Xeon).", "r²SCAN+rVV10 relaxation, 3 runs (52 atoms): from 27 s (16 k-points, 14 steps) to 46 s (24 k-points, 16 steps) on 16 vCPUs (Intel Xeon), summing to 1.7 min.", "r²SCAN+rVV10 single point with band energies, 3 runs (52 atoms, 30 k-points): from 21 s (bands at 33 k-points) to 28 s (bands at 58 k-points) on 16 vCPUs (Intel Xeon), summing to 71 s.", "Together these used 58 vCPU-minutes."]}}